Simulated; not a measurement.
{"reaction": "Ru(mmp)3 → Ru(mmp)2 + mmp", "what": "Loss of mmp from tris(1-methoxy-2-methyl-2-propoxo)ruthenium as a radical, in the gas", "ligands": {"mmp": "1-methoxy-2-methyl-2-propoxo"}, "about": "Each species is calculated as one uncharged molecule in vacuum, in its lowest form found, whatever its form in a real solid, liquid or vapour. Molecules are chosen to fill series, and some have never been made.", "series": ["Loss of mmp from M(mmp)3 as a radical, in the gas", "Loss of X from RuX3 as a radical, in the gas"], "method": {"program": "The DFT code, in Gaussian basis sets, with all electrons and scalar relativity (X2C).", "structures": "Shapes, conformers and spins were searched with the learned potential OrbMol-v2. The lowest few of each spin were then relaxed in PBE0-D3(BJ), which also gave the harmonic vibrations. That used x2c-TZVPPall on C and H, and the energies' basis on other atoms.", "energies": "Single points on those structures, each with a search for lower electronic states, in x2c-TZVPPall (quadruple zeta from K on) with added diffuse functions, and with no counterpoise correction. Open shells are unrestricted, and so is a singlet where that lowers it. Each species has the spin that is lowest in ωB97M-V, which is the main method. ωB97M(2) is a double hybrid. Its second-order term can fail badly for a partly filled d shell, above all in the first row.", "thermal_terms": "An ideal gas at 1 bar, of rigid rotors with PBE0-D3(BJ)'s unscaled harmonic vibrations. The entropy of modes under about 100 cm⁻¹ is damped by Grimme's formula. Only one conformer counts, so entropies and free energies of floppy molecules are rough. All the methods share these terms, and the spin–orbit shift.", "charges_and_bond_orders": "Intrinsic charges and spin populations come from the DFT code's own form of intrinsic atomic orbitals, and bond orders are Wiberg–Mayer indices in similar orbitals.", "spin_orbit_coupling": "Its shift is that of self-consistent two-component PBE0, in a triple-zeta basis with spin–orbit core potentials on heavy atoms. A light degenerate radical has its first-order lowering instead, and a free F, Cl or Br atom has its hydride's shift plus that lowering (an atom's from the DFT code's built-in PBE atom)."}, "check_against_measurements": "This reaction counts as unchecked, as the check had too few cases like it. On 30 measured transition metals' bond enthalpies (nearly all to F, Cl or methyl, and none of them to Zr or Hf), ωB97M-V is off by a mean of 18 kJ/mol (4.8%), and passes the marks that were set beforehand.", "check_of_the_search": "Of 139 random reactions that were searched again, with 2.5 times the effort and other random starts, 0 of 263 species and 2 of 32 saddles came out over 4 kJ/mol lower. The largest fall in a barrier was 41 kJ/mol (13%). The reaction enthalpies moved by a mean of 0.1 kJ/mol (0.04%). That leaves out 1 whose repeat hadn't ended.", "products_less_reactants": {"enthalpy_at_298_K_kJ_per_mol": {"ωB97M-V": 300.5, "PBE0-D3(BJ)": 268.7, "r²SCAN-D4": 287.7, "ωB97M(2)": 321.5}, "agreement": "The 4 values agree on its sign. They span 53 kJ/mol, or 18% of ωB97M-V's.", "its_parts_kJ_per_mol": {"ωB97M-V electronic energy": 313.0, "spin–orbit shift": -0.6, "PBE0-D3(BJ) zero-point energy": -14.5, "heating to 298 K": 2.7}, "PBE0-D3(BJ)_entropy_at_298_K_J_per_mol_K": 236, "ωB97M-V_Gibbs_energy_at_1_bar_kJ_per_mol": {"298 K": 230, "500 K": 182, "700 K": 135}, "D3(BJ)_dispersion's_part_of_PBE0's_value_kJ_per_mol": 38.0}, "the_broken_bond_in_PBE0-D3(BJ)": {"ligand": "mmp", "binds": "by 2 of its 2 possible donor atoms", "distances_Å": {"Ru–O": [2.007, 2.219]}, "sum_of_those_bonds'_orders": 0.76, "ligand's_intrinsic_charge_e": -0.46, "ligand's_Bader_charge_e": -0.58, "electronic_energy_to_part_the_unrelaxed_fragments_kJ_per_mol": 437, "their_relaxation_afterwards_kJ_per_mol": {"the rest": -134, "the ligand": -22}}, "ceilings_on_the_rate": {"method": "A rough ceiling, as no path was searched: the equilibrium constant, times the rate at which the two products would rejoin if every collision of hard spheres 5 Å across did so, and at most kT/h. A barrier to rejoining, a change of spin or the need to line up makes the real rate lower, perhaps by powers of ten. It's the forward rate alone, in the high-pressure limit, so a small molecule at a reactor's pressure can be far slower, and a surface far faster. The rates aren't checked against measurements, and an error of 10 kJ/mol changes one 8-fold at 300 °C. The methods share their entropies, whose error can be tenfold too, and isn't in the spread.", "200 °C": {"log10_of_the_rate_per_s": {"ωB97M-V": -11.1, "PBE0-D3(BJ)": -7.6, "r²SCAN-D4": -9.7, "ωB97M(2)": -13.5}, "spread_across_methods_in_powers_of_ten": 5.8, "in_ωB97M-V": {"set_by": "the products' parting", "ΔH_kJ_per_mol": 299, "log10_of_the_prefactor_of_exp(−ΔH/RT)_per_s": 21.9}}, "300 °C": {"log10_of_the_rate_per_s": {"ωB97M-V": -5.4, "PBE0-D3(BJ)": -2.5, "r²SCAN-D4": -4.2, "ωB97M(2)": -7.3}, "spread_across_methods_in_powers_of_ten": 4.8, "in_ωB97M-V": {"set_by": "the products' parting", "ΔH_kJ_per_mol": 298, "log10_of_the_prefactor_of_exp(−ΔH/RT)_per_s": 21.8}}, "400 °C": {"log10_of_the_rate_per_s": {"ωB97M-V": -1.4, "PBE0-D3(BJ)": 1.1, "r²SCAN-D4": -0.4, "ωB97M(2)": -3.0}, "spread_across_methods_in_powers_of_ten": 4.1, "in_ωB97M-V": {"set_by": "the products' parting", "ΔH_kJ_per_mol": 297, "log10_of_the_prefactor_of_exp(−ΔH/RT)_per_s": 21.7}}}, "species": [{"species": "Ru(mmp)3", "name": "tris(1-methoxy-2-methyl-2-propoxo)ruthenium", "formula": "C15H33O6Ru", "spin": "doublet", "⟨S²⟩_in_ωB97M-V": 0.753, "spins_tried": ["doublet", "quartet", "sextet"], "electronic_energies_of_other_low_spins_over_this_one_kJ_per_mol": {"quartet": {"ωB97M-V": 56.9, "PBE0-D3(BJ)": 26.4, "r²SCAN-D4": 30.1, "ωB97M(2)": 70.8}}, "starts_relaxed": {"by the learned potential": 46, "by DFT, until clearly higher": 6}, "in_PBE0-D3(BJ)": {"bonds_to_the_centre": [{"ligand": "mmp", "count": 1, "binds": "by 2 of its 2 possible donor atoms", "distances_Å": {"Ru–O": [1.971, 2.103]}, "sum_of_those_bonds'_orders": 0.93, "ligand's_intrinsic_charge_e": -0.38}, {"ligand": "mmp", "count": 1, "binds": "by 2 of its 2 possible donor atoms", "distances_Å": {"Ru–O": [2.007, 2.219]}, "sum_of_those_bonds'_orders": 0.76, "ligand's_intrinsic_charge_e": -0.46}, {"ligand": "mmp", "count": 1, "binds": "by 2 of its 2 possible donor atoms", "distances_Å": {"Ru–O": [1.933, 2.11]}, "sum_of_those_bonds'_orders": 1.03, "ligand's_intrinsic_charge_e": -0.31}], "angles_degrees": {"O–Ru–O": [77, 81, 84, 89, 90, 91, 92, 96, 97, 99, 164, 168, 172]}, "centre's_charge_e": {"intrinsic": 1.15, "Bader": 1.55}, "centre's_intrinsic_spin_population": 0.77, "dipole_moment_D": 2.65, "highest_filled_level_eV": -4.74, "orbital_gap_eV": 3.84, "zero_point_energy_kJ_per_mol": 1260.8, "entropy_at_298_K_J_per_mol_K": 723, "strongest_harmonic_infrared_bands_[cm⁻¹,km/mol]": [[981, 306], [1108, 160], [1204, 215], [3046, 252], [3123, 179]], "atoms_Å": "Ru 0.000 0.000 0.000; O -1.707 0.918 0.354; C -2.230 0.722 1.642; C -3.665 0.222 1.525; C -2.193 2.035 2.420; C -1.419 -0.346 2.378; O -0.025 -0.134 2.098; C 0.795 -1.147 2.673; H -4.273 0.981 1.030; H -4.107 0.009 2.502; H -3.687 -0.687 0.921; H -2.676 2.819 1.834; H -2.715 1.948 3.376; H -1.164 2.336 2.619; H -1.681 -1.341 2.012; H -1.565 -0.294 3.462; H 0.457 -2.130 2.339; H 1.803 -0.977 2.306; H 0.743 -1.070 3.762; O 1.938 -0.523 -0.021; C 2.837 0.420 -0.500; C 4.231 0.068 0.010; C 2.862 0.485 -2.028; C 2.443 1.773 0.090; O 1.047 1.952 -0.138; C 0.538 3.146 0.418; H 4.516 -0.909 -0.384; H 4.228 0.005 1.100; H 4.981 0.799 -0.301; H 1.886 0.754 -2.427; H 3.600 1.208 -2.387; H 3.124 -0.498 -2.422; H 2.985 2.612 -0.362; H 2.621 1.769 1.172; H 0.743 3.190 1.492; H 0.999 4.008 -0.073; H -0.537 3.138 0.255; O -0.731 -1.787 -0.081; C -0.894 -2.248 -1.398; C 0.406 -2.853 -1.918; C -2.007 -3.286 -1.402; C -1.333 -1.071 -2.255; O -0.382 -0.006 -2.075; C -0.849 1.215 -2.630; H 1.214 -2.124 -1.857; H 0.304 -3.202 -2.949; H 0.679 -3.702 -1.289; H -2.936 -2.850 -1.028; H -1.726 -4.107 -0.741; H -2.181 -3.692 -2.401; H -2.309 -0.714 -1.912; H -1.374 -1.314 -3.322; H -1.069 1.067 -3.690; H -0.051 1.945 -2.516; H -1.739 1.550 -2.093"}}, {"species": "Ru(mmp)2", "name": "bis(1-methoxy-2-methyl-2-propoxo)ruthenium", "formula": "C10H22O4Ru", "spin": "triplet", "⟨S²⟩_in_ωB97M-V": 2.006, "spins_tried": ["singlet", "triplet", "quintet"], "electronic_energies_of_other_low_spins_over_this_one_kJ_per_mol": {"broken-symmetry singlet (a mixture of spins, with ⟨S²⟩ = 0.62 in ωB97M-V)": {"ωB97M-V": 11.9, "PBE0-D3(BJ)": 16.4, "r²SCAN-D4": 10.8, "ωB97M(2)": 6.2}}, "starts_relaxed": {"by the learned potential": 102, "by DFT, until clearly higher": 9}, "in_PBE0-D3(BJ)": {"bonds_to_the_centre": [{"ligand": "mmp", "count": 2, "binds": "by 2 of its 2 possible donor atoms", "distances_Å": {"Ru–O": [1.969, 2.081]}, "sum_of_those_bonds'_orders": 0.94, "ligand's_intrinsic_charge_e": -0.41}], "angles_degrees": {"O–Ru–O": [81, 98, 99, 180]}, "centre's_charge_e": {"intrinsic": 0.82, "Bader": 1.12}, "centre's_intrinsic_spin_population": 1.8, "dipole_moment_D": 0.01, "highest_filled_level_eV": -4.84, "orbital_gap_eV": 3.59, "zero_point_energy_kJ_per_mol": 837.7, "entropy_at_298_K_J_per_mol_K": 576, "strongest_harmonic_infrared_bands_[cm⁻¹,km/mol]": [[667, 223], [982, 282], [1128, 192], [1204, 188], [3029, 175]], "atoms_Å": "Ru 0.000 0.000 0.000; O 0.714 0.662 -1.712; C 2.102 0.839 -1.715; C 2.476 1.873 -2.768; C 2.801 -0.489 -2.003; C 2.519 1.366 -0.345; O 1.908 0.526 0.644; C 2.086 0.979 1.977; H 2.173 1.506 -3.749; H 1.948 2.809 -2.578; H 3.551 2.069 -2.790; H 2.558 -1.224 -1.233; H 3.887 -0.378 -2.047; H 2.450 -0.875 -2.961; H 3.603 1.352 -0.193; H 2.139 2.385 -0.207; H 1.699 1.996 2.084; H 1.520 0.304 2.615; H 3.149 0.955 2.231; O -0.713 -0.661 1.712; C -2.100 -0.840 1.717; C -2.472 -1.875 2.770; C -2.800 0.487 2.006; C -2.518 -1.368 0.348; O -1.908 -0.528 -0.643; C -2.086 -0.981 -1.975; H -2.167 -1.508 3.751; H -1.942 -2.810 2.579; H -3.546 -2.072 2.794; H -3.887 0.374 2.052; H -2.449 0.873 2.964; H -2.559 1.222 1.236; H -3.602 -1.354 0.196; H -2.138 -2.387 0.210; H -3.150 -0.959 -2.228; H -1.698 -1.998 -2.082; H -1.522 -0.306 -2.614"}}, {"species": "mmp", "name": "1-methoxy-2-methyl-2-propoxyl radical", "formula": "C5H11O2", "smiles": "COCC(C)(C)[O]", "spin": "doublet", "⟨S²⟩_in_ωB97M-V": 0.755}], "run_times": ["search over shapes, conformers and spins, with the learned potential OrbMol-v2, 3 runs (18 to 55 atoms): 52 to 871 s each on 4 vCPUs (AMD EPYC, Intel Xeon).", "PBE0-D3(BJ) relaxations and vibrations, in the DFT code (55 atoms): 5,549 s on 32 vCPUs (AMD EPYC).", "single points in four functionals, with PBE0's charges and bond orders, in the DFT code, 2 runs (55 atoms): 782 to 1,046 s each on 32 vCPUs (AMD EPYC).", "PBE0-D3(BJ) relaxations and vibrations, in the DFT code (37 atoms): 4,587 s on 16 vCPUs (AMD EPYC).", "single points in four functionals, with PBE0's charges and bond orders, in the DFT code, 2 runs (37 atoms): 834 to 1,188 s each on 16 vCPUs (AMD EPYC).", "PBE0-D3(BJ) relaxations and vibrations, in the DFT code (18 atoms): 111 s on 8 vCPUs (AMD EPYC).", "single points in four functionals, with PBE0's charges and bond orders, in the DFT code (18 atoms): 78 s on 8 vCPUs (AMD EPYC).", "PBE0 single points without and with spin–orbit coupling, in the DFT code, 2 runs (37 to 55 atoms): 311 to 565 s each on 16 vCPUs (AMD EPYC).", "PBE0 single points without and with spin–orbit coupling, in the DFT code (18 atoms): 130 s on 4 vCPUs (AMD EPYC).", "PBE0-D3(BJ) single points of the two unrelaxed fragments, in the DFT code (37 atoms): 41 s on 16 vCPUs (AMD EPYC)."]}